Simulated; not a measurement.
{"formula": "SrReCl6", "space_group": "R-3", "property": "orbital make-up of the electronic states", "method": {"name": "r²SCAN+rVV10, with Löwdin's projections of the states", "program": "our DFT code", "known_error": "In our tests on 61 crystals, our DFT code and VASP agreed within 0.05 eV on a centre and 1 point on a share nine times in ten, but another choice of orbitals often changes a share by 10 to 60% of itself, and typically moves a centre by 0.1 eV, or by 0.3 for an early metal's d and 0.7 for a metal's p."}, "notes": ["Our DFT code projects the states on free atoms' orbitals, made orthogonal by Löwdin's method, and our own script averages over energy, so counts and shares are approximate.", "A shell's centre is the mean energy of the middle 80% of its filled states, over all its element's atoms, and its marks are the means around their 10% and 90% points. Its count includes its share of the bonds, so a formally empty shell has one too.", "Energies are from the valence-band top, and states are counted down to −12 eV, or −17 for Cl 3p. A shell may have gaps between its marks, so its centre is a mean and needn't be a level. Weight in a distant band can pull a mark far out, and the centre too.", "The shares of the highest filled and the lowest empty state are means over any states that are degenerate with them. Those within 0.3 eV can differ, since a flatter band nearby can outweigh that state.", "The rest of the states lies in shells that aren't named, such as most elements' outer s, or in no orbital, as between the atoms. Most metals' empty p shells aren't projected on, so their neighbours' counts and shares take in part of that weight.", "The empty d shell of Sr is projected on for the shares, and not for the counts.", "The d shell of Sr is wide enough to take in part of the neighbours' states, so its weight in the filled states can be too high.", "These states are calculated without spin–orbit coupling, which would split Re 5d.", "The remaining notes are on the crystal's structure and ground state.", "Without a U, the gap in r²SCAN+rVV10 of a compound with moments on an open d shell can be several times too narrow.", "With spin–orbit coupling a gap in r²SCAN+rVV10 is usually too narrow, so it needn't be nearer the real one than the gap without.", "The magnetic orders were compared without spin–orbit coupling, which is strong on Re, and can change which is lowest.", "r²SCAN+rVV10 can choose the wrong magnetic order, or give one to a crystal that really has none."], "structure": {"cell": {"a": 6.38, "c": 17.845}, "sites": [["Sr", "3a", 0, 0, 0], ["Re", "3b", 0, 0, 0.5], ["Cl", "18f", 0.0117, 0.3859, 0.0909]], "relaxed_in": "r²SCAN+rVV10", "starting_structure": "a calculated one from the Alexandria database"}, "values": {"filled_shells": {"Re 5d": {"electrons_per_atom": 4.9, "centre_eV": -3.09, "lower_mark_eV": -5.0, "upper_mark_eV": -0.2}, "Cl 3p": {"electrons_per_atom": 5.5, "centre_eV": -2.84, "lower_mark_eV": -4.9, "upper_mark_eV": -1.4}}, "shares_within_0.3_eV_of_the_valence_band_top_percent": {"Re 5d": 53, "Cl 3p": 44, "Sr 4d": 1, "the rest": 2}, "shares_within_0.3_eV_of_the_conduction_band_bottom_percent": {"Re 5d": 76, "Cl 3p": 19, "Sr 4d": 2, "the rest": 3}, "shares_of_the_highest_filled_state_percent": {"Re 5d": 51, "Cl 3p": 47, "Sr 4d": 2, "the rest": 1}, "shares_of_the_lowest_empty_state_percent": {"Re 5d": 78, "Cl 3p": 14, "Sr 4d": 6, "the rest": 2}}, "ground_state": {"method": "r²SCAN+rVV10", "program": "our DFT code", "energy_above_hull_meV_per_atom": 22, "magnetic_order": "antiferromagnetic"}, "run_times": {"this_property": ["Our DFT code, r²SCAN+rVV10 single point with density of states, 2 runs (16 atoms, 48 k-points, 432-point k-mesh for the density of states, spin-polarised): 96 to 97 s each on 16 vCPUs (Intel Xeon).", "Of these, the runs added for the analysis of the shells (methods run: r²SCAN+rVV10) used 26 vCPU-minutes.", "Of these, the runs added for the analysis of the band edges (methods run: r²SCAN+rVV10) used 26 vCPU-minutes.", "A calculation may also rest on runs that weren't added for it."]}}